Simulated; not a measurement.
{"formula": "LaMn2GeN", "space_group": "Cmcm", "property": "magnetic ordering temperature, exchange couplings and magnons", "method": {"name": "r²SCAN linear response, with a classical Monte Carlo", "program": "The DFT code and UppASD 6.0.2"}, "notes": ["The spins are turned slightly, with all the electrons free to relax, and the energy is mapped on E = −Σ J e·e over pairs of unit vectors, so a positive J favours parallel spins.", "The Curie–Weiss temperature is much rougher than an ordering temperature, and can have the wrong sign where couplings compete.", "A coupling's neighbours are the number of such pairs that an atom of its first site has, on average.", "With the same couplings, quantum spins S would have mean-field and Curie–Weiss temperatures (S + 1)/S times as large as these classical ones.", "The remaining notes are on the crystal's structure and ground state.", "r²SCAN can choose the wrong magnetic order, or give one to a crystal that really has none."], "caution": "Some of these results are doubtful; see the notes after them.", "values": {"neel_temperature_K": 306, "mean_field_temperature_K": 927, "curie_weiss_temperature_K": -1920, "model_keeps_the_order": true, "magnon_bandwidth_meV": 147, "fastest_magnon_speed_km_per_s": 60, "slowest_magnon_speed_km_per_s": 17, "mean_spins_with_what_they_induce_μB": {"Mn": 3.84}, "chief_couplings": [{"pair": "Mn–Mn", "distance_Å": 2.85, "neighbours": 1, "spins": "opposed", "J_meV": -20.8}, {"pair": "Mn–Mn", "distance_Å": 2.93, "neighbours": 2, "spins": "opposed", "J_meV": -80.1}, {"pair": "Mn–Mn", "distance_Å": 3.84, "neighbours": 1, "spins": "opposed", "J_meV": -125.1}, {"pair": "Mn–Mn", "distance_Å": 3.91, "neighbours": 2, "spins": "parallel", "J_meV": -29.5}, {"pair": "Mn–Mn", "distance_Å": 4.53, "neighbours": 1, "spins": "opposed", "J_meV": -24.9}, {"pair": "Mn–Mn", "distance_Å": 4.64, "neighbours": 4, "spins": "parallel", "J_meV": -11.4}, {"pair": "Mn–Mn", "distance_Å": 4.84, "neighbours": 2, "spins": "opposed", "J_meV": -22.6}]}, "structure": {"cell": {"a": 3.915, "b": 11.535, "c": 7.377}, "sites": [["La", "4c", 0, 0.4577, 0.25], ["Mn", "8f", 0, 0.1625, 0.0568], ["Ge", "4c", 0, 0.7321, 0.25], ["N", "4a", 0, 0, 0]], "relaxed_in": "r²SCAN", "starting_structure": "a calculated one, made by putting other elements into a structure from the Materials Project or the Crystallography Open Database and relaxing it with the learned potential PET-OMat"}, "ground_state": {"method": "r²SCAN", "program": "dft", "energy_above_hull_meV_per_atom": 0, "magnetic_order": "antiferromagnetic"}, "notes_on_the_results": {"notes": ["In this calculation it has a gap of only 0.08 eV. That is judged on a k-mesh, between whose points so narrow a gap may close.", "All of one atom's couplings add up to: Mn +240 meV. In such a sum each counts as positive where it favours this order. The model fades them out between 7 and 14 Å, and each sum is of the faded ones, though the chief couplings are given whole. In the model, parallel spins lie 368 meV per spin above this order, with the structure held.", "In the model this order is stable against every small turn, so no spiral, canting or other order lies lower.", "Couplings that oppose this order cancel 45% of those that favour it. The Monte Carlo's figure is sensitive to errors in that share.", "The magnons are from linear spin-wave theory without anisotropy. The highest magnons lie above this calculation's gap of about 0.08 eV, though the theory assumes that they lie far below the electrons' own excitations. So their bandwidth may be far too high.", "The response is on a k-mesh of 756 points, with a smearing of 0.1 eV. The DFT code warned that this smearing is too wide for a gap on that mesh, so the couplings may be far from those at 0 K.", "For Cr, Mn, Fe and Ni, r²SCAN's couplings are usually too strong (judging by Alaei et al., arXiv:2504.15764). Classical spins order too low, which partly hides that in the temperature.", "The remaining notes are on the crystal's structure and ground state.", "Calculated moments can open a gap as narrow as this crystal's in one that is really a metal, as r²SCAN's do in TaSe₂, though a real gap may also be wider."]}, "run_times": {"this_property": ["r²SCAN single point (10 atoms, 96 k-points, spin-polarised, light settings): 19 s on 4 vCPUs (AMD EPYC).", "r²SCAN single point with exchange couplings (10 atoms, 756 k-points, spin-polarised): 20 min on 16 vCPUs (Intel Xeon).", "UppASD, classical Heisenberg Monte Carlo temperature scan with the model's ground state and spin waves (4 spins and 540 couplings per cell, supercells of some thousands of spins): 3.9 min on 2 vCPUs (AMD EPYC).", "Together these used 5.6 vCPU-hours."]}}